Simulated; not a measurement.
{"formula": "Na3La2PuS6", "space_group": "C2/m", "property": "orbital make-up of the electronic states", "method": {"name": "r²SCAN+rVV10, with Löwdin's projections of the states", "program": "our DFT code", "known_error": "In our tests on 61 crystals, our DFT code and VASP agreed within 0.05 eV on a centre and 1 point on a share nine times in ten, but another choice of orbitals often changes a share by 10 to 60% of itself, and typically moves a centre by 0.1 eV, or by 0.3 for an early metal's d and 0.7 for a metal's p."}, "notes": ["Our DFT code projects the states on free atoms' orbitals, made orthogonal by Löwdin's method, and our own script averages over energy, so counts and shares are approximate.", "A shell's centre is the mean energy of the middle 80% of its filled states, over all its element's atoms, and its marks are the means around their 10% and 90% points. Its count includes its share of the bonds, so a formally empty shell has one too.", "In reality the 5f states of Pu are much changed by spin–orbit coupling and by correlation, which are left out, so their figures are only a rough guide.", "The shares of the highest filled and the lowest empty state are means over any states that are degenerate with them. Those within 0.3 eV can differ, since a flatter band nearby can outweigh that state.", "The rest of the states lies in shells that aren't named, such as most elements' outer s, or in no orbital, as between the atoms. Most metals' empty p shells aren't projected on, so their neighbours' counts and shares take in part of that weight.", "The d shells of La and Pu are wide enough to take in part of the neighbours' states, so their weight in the filled states can be too high.", "The f shell of La is empty in the free atom, so its count is mixed in from other states, and its weight in the filled states depends much on the projection.", "The remaining notes are on the crystal's structure and ground state.", "A partly filled 5f shell has several states in r²SCAN, and a calculation can end in one that is up to 0.1 eV per atom above the lowest, with another gap and another ranking of the magnetic orders.", "r²SCAN puts the filled 5f levels of plutonium too high and the empty ones too low, so the real gap may be much wider than r²SCAN's.", "With spin–orbit coupling a gap in r²SCAN+rVV10 is usually too narrow, so it needn't be nearer the real one than the gap without.", "r²SCAN+rVV10 can choose the wrong magnetic order, or give one to a crystal that really has none."], "caution": "The crystal's structure or ground state is in some doubt; see the notes after the results.", "values": {"filled_shells": {"La 5d": {"electrons_per_atom": 1.7, "centre_eV": null, "lower_mark_eV": null, "upper_mark_eV": -2.2}, "La 4f": {"electrons_per_atom": 0.2, "centre_eV": -2.16, "lower_mark_eV": -3.7, "upper_mark_eV": -1.4}, "Pu 6d": {"electrons_per_atom": 2.0, "centre_eV": null, "lower_mark_eV": null, "upper_mark_eV": -2.4}, "Pu 5f": {"electrons_per_atom": 5.3, "centre_eV": -0.61, "lower_mark_eV": -2.2, "upper_mark_eV": 0.0}, "S 3p": {"electrons_per_atom": 4.8, "centre_eV": -2.64, "lower_mark_eV": -3.7, "upper_mark_eV": -1.8}}, "shares_within_0.3_eV_of_the_valence_band_top_percent": {"Pu 5f": 92, "S 3p": 5, "La 5d": 1, "the rest": 1}, "shares_within_0.3_eV_of_the_conduction_band_bottom_percent": {"Pu 5f": 87, "S 3p": 6, "La 5d": 3, "La 4f": 1, "the rest": 2}, "shares_of_the_highest_filled_state_percent": {"Pu 5f": 93, "S 3p": 6, "the rest": 1}, "shares_of_the_lowest_empty_state_percent": {"Pu 5f": 86, "La 5d": 7, "S 3p": 3, "Pu 6d": 1, "La 4f": 1, "the rest": 2}, "other_spins_edge_below_the_valence_band_top_eV": 1.55, "other_spins_edge_above_the_conduction_band_bottom_eV": 0.53, "top_and_bottom_have_opposite_spins": false}, "structure": {"cell": {"a": 7.222, "b": 12.472, "c": 6.969, "beta": 110.16}, "sites": [["Na", "2a", 0, 0, 0], ["Na", "4g", 0, 0.334, 0], ["La", "4h", 0, 0.1667, 0.5], ["Pu", "2d", 0, 0.5, 0.5], ["S", "4i", 0.2526, 0, 0.7362], ["S", "8j", 0.2423, 0.3372, 0.7377]], "relaxed_in": "r²SCAN+rVV10", "starting_structure": "a calculated one from the Alexandria database"}, "ground_state": {"method": "r²SCAN+rVV10", "program": "our DFT code", "energy_above_hull_meV_per_atom": 2, "magnetic_order": "ferromagnetic", "kind_of_order_is_decided_in_this_method": false}, "repeats": [{"of": "the analysis of the shells", "report": ["Where the record gives no value, any figure that this repeat has for it isn't a value either.", "Our own script projected VASP's r²SCAN+rVV10 states of our DFT code's structure on free atoms' orbitals, made orthogonal by Löwdin's method, so counts and shares are approximate.", "Filled states per atom, of the shells that this analysis covers, with their centre, and in brackets their mean energies around the 10% and the 90% mark: La 5d, 1.8 electrons at −4.08 eV (−12.34 to −2.32); La 4f, 0.2 electrons at −2.27 eV (−3.38 to −1.51); Pu 6d, 2.0 electrons at −4.90 eV (−12.49 to −2.49); Pu 5f, 5.3 electrons at −0.62 eV (−2.21 to −0.05); S 3p, 4.8 electrons at −2.77 eV (−3.79 to −1.95).", "Energies are from the valence-band top, and states are counted down to −12 eV, or −17 for La 5d, Pu 6d and S 3p. A shell may have gaps between its marks, and a little weight in a distant band can pull either one far out. The d shells of La and Pu are wide enough to take in part of their neighbours' states, so their counts can be too high. The f shell of La is empty in the free atom, so what is counted in it is mixed in from other states, and depends much on the projection.", "In reality the 5f states of Pu are much changed by spin–orbit coupling and by correlation, which are left out, so their figures are only a rough guide."]}, {"of": "the analysis of the band edges", "report": ["Where the record gives no value, any figure that this repeat has for it isn't a value either.", "Our own script projected VASP's r²SCAN+rVV10 states of our DFT code's structure on free atoms' orbitals, made orthogonal by Löwdin's method, so counts and shares are approximate.", "States within 0.3 eV of the valence-band top: 92% Pu 5f, 5% S 3p and 1% La 5d. The highest filled state itself is 93% Pu 5f and 6% S 3p.", "States within 0.3 eV of the conduction-band bottom: 86% Pu 5f, 6% S 3p, 4% La 5d and 1% La 4f. The lowest empty state itself is 85% Pu 5f, 8% La 5d, 3% S 3p, 1% Pu 6d and 1% La 4f.", "The analysis covers only La 5d, La 4f, Pu 6d, Pu 5f and S 3p, so any other shell, such as the s of Na, La and Pu, counts among the other orbitals, however large its part.", "The other spin's edge lies 1.68 eV below the top and 0.43 eV above the bottom. The top and the bottom have the same spin.", "In reality the 5f states of Pu are much changed by spin–orbit coupling and by correlation, which are left out, so their figures are only a rough guide."]}], "notes_on_the_results": {"notes": ["Part of La 5d lies far down, among the s bands, which pull its lower mark down to −12.2 eV, and can pull its centre too, which comes out at −3.96 eV, so neither is given as a value.", "Part of Pu 6d lies far down, among the s bands, which pull its lower mark down to −12.4 eV, and can pull its centre too, which comes out at −4.87 eV, so neither is given as a value.", "Energies are from the valence-band top, and states are counted down to −12 eV, or −17 for La 5d, Pu 6d and S 3p. A shell may have gaps between its marks, so its centre is a mean and needn't be a level. Weight in a distant band can pull a mark far out, and the centre too.", "The remaining notes are on the crystal's structure and ground state.", "The ground state's moments on plutonium are the spins alone, without the orbital moments that spin–orbit coupling brings. The real moments on plutonium, and their order, may be quite different, or they may vanish.", "The magnetic order is undecided, since the lowest states are too close to rank with confidence."]}, "run_times": {"this_property": ["Our DFT code, r²SCAN+rVV10 single point with density of states (12 atoms, 5×5×5 k-mesh, 900-point k-mesh for the density of states, spin-polarised): 2.4 min on 16 vCPUs (Intel Xeon)."]}}